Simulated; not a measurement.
{"formula": "Ba12Pd6Au", "space_group": "Im-3", "property": "magnetic ground state among collinear orders", "method": {"name": "r²SCAN", "program": "dft", "known_error": "On metals with no moment on V to Ni or in an f shell in our tests, it told rightly whether a magnet has a net moment or is an antiferromagnet in 4 of 7, gave moments to 7 of 18 that have no magnetic order, and made weak magnets' moments several times too large. Its competing phases and elements may have used any of our builds. Put on one zero, their energies agreed within 0.13 meV per atom in nine of ten, but about one magnetic run in fifty ended in another state."}, "notes": ["The moments are spins alone, and a site's is that within a sphere whose radius is about 0.4 of its atom's shortest bond.", "The values with spin–orbit coupling rest on a further run, with no atom moved and the spins started along c. All the others leave it out.", "The polarisation is averaged over about 0.1 eV."], "caution": "Some of these results are doubtful; see the notes after them.", "values": {"magnetic_order": "ferromagnetic", "kind_of_order_is_decided_in_this_method": false, "net_moment_μB_per_formula_unit": 2.59, "magnetisation_T": 0.04, "site_moments_μB": {"Ba": 0.04}, "spin_polarisation_at_fermi_level_percent": 3, "with_spin_orbit": {"net_spin_moment_μB_per_formula_unit": 2.86}, "without_it_on_the_same_k_points": {"net_spin_moment_μB_per_formula_unit": 2.92}, "list_of_orders": [{"order": "parallel spins", "energy_meV_per_magnetic_atom": 0}, {"order": "no moments", "energy_meV_per_magnetic_atom": 14.8}]}, "structure": {"cell": {"a": 11.426}, "sites": [["Ba", "24g", 0, 0.1818, 0.3121], ["Pd", "12e", 0.1204, 0, 0.5], ["Au", "2a", 0, 0, 0]], "relaxed_in": "r²SCAN", "starting_structure": "a calculated one from the Alexandria database"}, "ground_state": {"method": "r²SCAN", "program": "dft", "energy_above_hull_meV_per_atom": 65}, "notes_on_the_results": {"notes": ["By their coarse meshes of k-points, the list's energies can be several meV off.", "The magnetic order is undecided, since a rougher run with opposed spins, which are slight within the atomic spheres, ended near or below parallel spins and wasn't followed up. The values are for the lowest of the other states. DFT often gives a metal weak moments that the real one lacks, so this one's may not be real.", "No state is clearly lower than this one, of those found from seven collinear starts. The list's distances and energies, per Ba, are from rougher runs with fewer k-points, on the structure relaxed from parallel spins. With the two compared states relaxed and with the full k-points, the best other state lies 14.5 meV per Ba higher. Most of the moment lies outside the spheres of the atoms that count as magnetic, so these energies aren't couplings between those atoms' spins. One rougher run, whose opposed spins are slight within the atomic spheres, ended 1.9 meV per Ba below parallel spins, and isn't counted among the other states. So parallel spins may lead by less or not at all."]}}